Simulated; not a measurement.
{"formula": "Ca2Rh3Cu", "space_group": "R-3m", "property": "magnetic ground state among collinear orders", "method": {"name": "r²SCAN", "program": "dft", "known_error": "On metals with no moment on V to Ni or in an f shell in our tests, it told rightly whether a magnet has a net moment or is an antiferromagnet in 4 of 7, gave moments to 7 of 18 that have no magnetic order, and made weak magnets' moments several times too large. Its competing phases and elements may have used any of our builds. Put on one zero, their energies agreed within 0.13 meV per atom in nine of ten, but about one magnetic run in fifty ended in another state."}, "notes": ["The moments are spins alone, and a site's is that within a sphere whose radius is about 0.4 of its atom's shortest bond."], "caution": "Some of these results are doubtful; see the notes after them.", "structure": {"cell": {"a": 5.326, "c": 12.676}, "sites": [["Ca", "6c", 0, 0, 0.3762], ["Rh", "9d", 0.5, 0, 0.5], ["Cu", "3a", 0, 0, 0]], "relaxed_in": "r²SCAN", "starting_structure": "a calculated one from the Alexandria database"}, "values": {"magnetic_order": "antiferromagnetic", "kind_of_order_is_decided_in_this_method": false, "net_moment_μB_per_formula_unit": 0.0, "site_moments_μB": {"Rh": [0.35, -0.35]}, "list_of_orders": [{"order": "the ground state's order (spins opposed in all of the Rh–Rh pairs at 4.52 Å and none at 4.61 Å)", "energy_meV_per_magnetic_atom": -4.0}, {"order": "parallel spins (0.5 μB on Rh)", "energy_meV_per_magnetic_atom": 0}, {"order": "spins opposed in all of the Rh–Rh pairs at 4.52 Å and all at 4.61 Å (0.2 μB on only 2/3 of the Rh)", "energy_meV_per_magnetic_atom": 7.7}, {"order": "spins opposed in none of the Rh–Rh pairs at 4.52 Å and all at 4.61 Å (0.2 μB on only 2/3 of the Rh)", "energy_meV_per_magnetic_atom": 10.5}]}, "ground_state": {"method": "r²SCAN", "program": "dft", "energy_above_hull_meV_per_atom": 0}, "notes_on_the_results": {"notes": ["By their coarse meshes of k-points, the list's energies can be several meV off.", "The magnetic order is undecided, since the lowest states are too close to rank with confidence. One of them has a net moment of 1.1 μB per formula unit, and the values are for another. Spins are parallel out to 2.66 Å, and opposed in all of the Rh–Rh pairs at 4.50 Å and in none at 4.61 Å. The spins form alternating (001) layers, 4.2 Å apart. DFT often gives a metal weak moments that the real one lacks, so this one's may not be real.", "This is the lowest state found from ten collinear starts. The list's distances and energies, per Rh, are from rougher runs with fewer k-points, on the structure relaxed from parallel spins. With the two compared states relaxed and with the full k-points, this state lies 3.4 meV per Rh below parallel spins. The list leaves out further states, from +10.5 up.", "The ground state leaves out spin–orbit coupling, which is strong on Rh, and can change or remove the moments, and with them the order and any gap."]}}